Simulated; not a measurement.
{"formula": "Hf3Au4Si2", "space_group": "P-62m", "property": "Mössbauer parameters", "of": {"nucleus": "197Au"}, "method": {"name": "r²SCAN", "program": "dft", "known_error": "Those of linear gold(I) were 11 to 38% too small, and those of square-planar gold(III) up to 1.9 mm/s off, most of all where the measured one is near zero."}, "notes": ["Spin–orbit coupling is left out, which can move the gradients at and beside Hf and Au. In our tests it moved some heavy elements' by next to nothing, and Bi's in Bi₂Se₃ by over half.", "The line was fitted to shifts from −1.47 to +2.45 mm/s, so one outside that range may be further off."], "values": {"sites": {"Au1": {"isomer_shift_mm_per_s": null, "quadrupole_splitting_mm_per_s": -1.92, "Vzz_1e21_V_per_m2": -18.1, "asymmetry": 0, "Vzz_axis": "along c"}, "Au2": {"isomer_shift_mm_per_s": null, "quadrupole_splitting_mm_per_s": -1.53, "Vzz_1e21_V_per_m2": -13.1, "asymmetry": 0.8, "Vzz_axis": "along c"}}}, "structure": {"cell": {"a": 6.73, "c": 4.066}, "sites": [["Hf", "3f", 0.4132, 0, 0], ["Au", "1a", 0, 0, 0], ["Au", "3g", 0.7217, 0, 0.5], ["Si", "2d", "1/3", "2/3", 0.5]], "relaxed_in": "r²SCAN", "starting_structure": "a guess, made by putting other elements into another crystal's structure, and relaxing or resizing it with learned potentials"}, "ground_state": {"method": "r²SCAN", "program": "dft", "energy_above_hull_meV_per_atom": 52, "magnetic_order": "none"}, "notes_on_the_results": {"notes": ["The parameters are for atoms at rest. Velocities are for the γ ray of 77.3 keV. The splitting has the sign of eQVzz, for the ground level's tabulated quadrupole moment Q of +547 mb (Stone, IAEA, INDC(NDS)-0833, 2021). A site's number counts its element's sites in the structure's order.", "At Au1 the isomer shift comes out as +3.73 mm/s.", "At Au2 the isomer shift comes out as +2.65 mm/s.", "By Löwdin's projections in the DFT code, Au1's d orbitals hold 9.55 electrons, and dxy + dx²−y² − (dxz + dyz)/2 − dz² is −0.07, with z along the axis of Vzz; Au2's d orbitals hold 9.52 electrons, and dxy + dx²−y² − (dxz + dyz)/2 − dz² is −0.03, with z along the axis of Vzz. These counts move charge from anions to cations, so they compare only between sites with like neighbours, and to about 0.03 electron. A positive imbalance makes Vzz more positive, but uneven p orbitals, which aren't counted, often outweigh it.", "The isomer shift is against a source in Pt, from the density at the nucleus by a straight line that is fitted to the measured shifts of 12 sites. It misses those by nearly a fifth of their range, so the shift isn't given as a value."]}, "run_times": {"this_property": ["r²SCAN single point with electric field gradients (9 atoms, 2,880 k-points): 3.0 min on 4 vCPUs (Intel Xeon).", "r²SCAN single point with electric field gradients on a coarser k-mesh as a check (9 atoms, 1,600 k-points): 1.8 min on 4 vCPUs (Intel Xeon).", "r²SCAN single point (9 atoms, 768 k-points): 45 s on 4 vCPUs (AMD EPYC).", "Together these used 22 vCPU-minutes."]}}